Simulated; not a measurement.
{"formula": "Rb3AuCl6", "space_group": "P2_1/c", "property": "orbital make-up of the electronic states", "method": {"name": "r²SCAN+rVV10, with Löwdin's projections of the states", "program": "our DFT code", "known_error": "In our tests on 61 crystals, our DFT code and VASP agreed within 0.05 eV on a centre and 1 point on a share nine times in ten, but another choice of orbitals often changes a share by 10 to 60% of itself, and typically moves a centre by 0.1 eV, or by 0.3 for an early metal's d and 0.7 for a metal's p."}, "notes": ["Our DFT code projects the states on free atoms' orbitals, made orthogonal by Löwdin's method, and our own script averages over energy, so counts and shares are approximate.", "A shell's centre is the mean energy of the middle 80% of its filled states, over all its element's atoms, and its marks are the means around their 10% and 90% points. Its count includes its share of the bonds, so a formally empty shell has one too.", "Energies are from the valence-band top, and states are counted down to −12 eV, or −17 for Rb 4p and Cl 3p. A shell may have gaps between its marks, so its centre is a mean and needn't be a level. Weight in a distant band can pull a mark far out, and the centre too.", "The shares of the highest filled and the lowest empty state are means over any states that are degenerate with them. Those within 0.3 eV can differ, since a flatter band nearby can outweigh that state.", "The rest of the states lies in shells that aren't named, such as most elements' outer s, or in no orbital, as between the atoms. Most metals' empty p shells aren't projected on, so their neighbours' counts and shares take in part of that weight.", "These states are calculated without spin–orbit coupling, which would split Au 5d and Rb 4p.", "The remaining notes are on the crystal's structure and ground state.", "In our tests on compounds of Rh, Ir, Pd, Pt or Au with oxygen or a halogen, the gap in r²SCAN+rVV10 was typically 30 to 50% narrower than HSE06's, which may itself be too wide."], "caution": "The crystal's structure or ground state is in some doubt; see the notes after the results.", "values": {"filled_shells": {"Rb 4p": {"electrons_per_atom": 6.0, "centre_eV": -8.69, "lower_mark_eV": -8.8, "upper_mark_eV": -8.6}, "Au 5d": {"electrons_per_atom": 9.0, "centre_eV": -3.67, "lower_mark_eV": -5.5, "upper_mark_eV": -1.0}, "Cl 3p": {"electrons_per_atom": 5.6, "centre_eV": -1.35, "lower_mark_eV": -4.1, "upper_mark_eV": -0.2}}, "shares_within_0.3_eV_of_the_valence_band_top_percent": {"Cl 3p": 96, "Au 5d": 2, "the rest": 2}, "shares_within_0.3_eV_of_the_conduction_band_bottom_percent": {"Cl 3p": 64, "Au 5d": 31, "the rest": 5}, "shares_of_the_highest_filled_state_percent": {"Cl 3p": 99, "the rest": 1}, "shares_of_the_lowest_empty_state_percent": {"Cl 3p": 62, "Au 5d": 31, "the rest": 6}}, "structure": {"cell": {"a": 4.186, "b": 9.055, "c": 15.835, "beta": 91.07}, "sites": [["Rb", "2a", 0, 0, 0], ["Rb", "4e", -0.004, 0.2327, 0.7274], ["Au", "2d", 0.5, 0, 0.5], ["Cl", "4e", 0.1435, 0.0833, 0.3979], ["Cl", "4e", 0.4997, 0.5193, 0.671], ["Cl", "4e", 0.5052, 0.7293, 0.9364]], "relaxed_in": "r²SCAN+rVV10", "starting_structure": "a calculated one from the Alexandria database"}, "ground_state": {"method": "r²SCAN+rVV10", "program": "our DFT code", "energy_above_hull_meV_per_atom": 19, "magnetic_order": "none"}, "notes_on_the_results": {"notes": ["The highest energy at which Rb 4p holds most of the states is −8.50 eV, and the next band begins 2.75 eV above that.", "The remaining notes are on the crystal's structure and ground state.", "The crystal's relaxation moved far from the starting structure."]}, "run_times": {"this_property": ["Our DFT code, r²SCAN+rVV10 single point with density of states (20 atoms, 54 k-points, 312-point k-mesh for the density of states): 1.8 min on 16 vCPUs (Intel Xeon)."]}}